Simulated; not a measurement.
{"formula": "CeSiBO5", "space_group": "P3_1", "property": "band gap and magnetic moments under pressure", "method": {"name": "r²SCAN+U (U = 1 eV on Ce), from cells of slightly less and more volume with the shape and atoms relaxed, at 0 K", "program": "dft", "known_error": "In our tests of r²SCAN on nine mostly stiff crystals without moments, the gap's dE/d ln V was on average 1.0 eV from the measured one and its dE/dP 7 meV per GPa, though a soft crystal's error per GPa can be many times that, and those tests say nothing of a magnet's slopes."}, "notes": ["The remaining notes are on the crystal's structure and ground state.", "In our tests on UO₂, CeO₂ and CeF₃, the gap in r²SCAN+U was about 1 to 3 eV too narrow (against the measured gaps in Chen and Kaltsoyannis, J. Phys. Chem. C 126, 11426, 2022; Lukens et al., Chemical Science, 2023; and Itoh et al., Journal of Luminescence, 2009).", "r²SCAN+U can choose the wrong magnetic order, or give one to a crystal that really has none."], "caution": "Some of these results are doubtful; see the notes after them.", "structure": {"cell": {"a": 6.858, "c": 6.698}, "sites": [["Ce", "3a", 0.0006, 0.412, 0], ["Si", "3a", 0.0018, 0.4168, 0.4989], ["B", "3a", -0.0141, 0.8852, 0.0264], ["O", "3a", -0.0057, 0.0535, 0.8912], ["O", "3a", 0.14, 0.3315, 0.3524], ["O", "3a", 0.1484, 0.6035, 0.6631], ["O", "3a", 0.3486, 0.1538, 0.3084], ["O", "3a", 0.5275, 0.3913, 0.6718]], "relaxed_in": "r²SCAN+U (U = 1 eV on Ce)", "starting_structure": "a measured one from the Crystallography Open Database"}, "values": {"gap_slope_with_pressure_meV_per_GPa": -2.6, "gap_slope_with_log_volume_eV": 0.4, "least_direct_gap_slope_with_log_volume_eV": 0.4, "log_moment_slope_with_log_volume": 0.05, "hydrostatic_bulk_modulus_GPa": 155}, "ground_state": {"method": "r²SCAN+U", "program": "dft", "energy_above_hull_meV_per_atom": 0, "band_gap_eV": 1.97, "magnetic_order": "ferromagnetic", "kind_of_order_is_decided_in_this_method": false}, "notes_on_the_results": {"notes": ["With 2% less and more volume (steps of 0.02 in ln V), and the shape and atoms relaxed, in the same magnetic order, the pressure changes by +3.21 and −2.98 GPa, which is a bulk modulus of 155 GPa. Each 1% of volume changes a by 0.38% and c by 0.24%.", "The r²SCAN+U gap changes by −8 meV when squeezed and by +8 meV when stretched, so dE/d ln V is 0.40 eV and dE/dP is −2.6 meV per GPa.", "The gap stays direct, so the least direct gap has nearly the same slope.", "The integral of the spin density's size, which is 0.14 μB per atom, changes by −0.10% when squeezed and by +0.10% when stretched, so d ln m/d ln V is 0.05. The net moment doesn't change.", "A slope of under 1 eV in the volume is within the method's error, so even its sign is unsure.", "The remaining notes are on the crystal's structure and ground state.", "The magnetic order is undecided, since the lowest states are too close to rank with confidence."]}, "run_times": {"this_property": ["r²SCAN+U relaxation in a fixed cell, 7 runs (24 atoms, 150 k-points, spin-polarised): from 2.4 min (4 steps) to 6.4 min (8 steps) on 16 vCPUs (AMD EPYC), summing to 29 min.", "r²SCAN+U single point with band energies, 3 runs (24 atoms, 150 k-points, bands at 39 k-points, spin-polarised): 59 to 99 s each on 16 vCPUs (AMD EPYC), summing to 3.9 min.", "Together these used 8.8 vCPU-hours."]}}